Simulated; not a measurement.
{"formula": "BaMg5Bi4", "space_group": "P-3m1", "property": "point defect", "of": {"defect": "Al on Mg's site", "site": ["Mg", "2d", "1/3", "2/3", 0.2048]}, "method": {"name": "DD-RSH-CAM supercell at one k-point, with the atoms held where r²SCAN+rVV10 left them after a search in PBEsol, and corrected for its size", "program": "VASP 6.6.1, with our DFT code for the band gap and the permittivities, and pydefect 0.10.1 for the correction", "known_error": "Seventeen donors' levels were 0.19 eV from measured ones on average, but the six deeper than 0.1 eV were 0.4 off and the worst 1.7."}, "notes": ["VASP then ran DD-RSH-CAM on two of the defect's structures and on the perfect cell, with the atoms held. Those are the states that were stable in r²SCAN or might become so, and the hybrid hasn't tested any other charge. The valence-band top is the perfect cell's highest level, moved by r²SCAN's step from its k-point to the true top, and the gap of 0.6 eV is DD-RSH-CAM's by our DFT code. Spin–orbit coupling is left out, and may narrow that gap by up to about 1 eV. DD-RSH-CAM's share of exact exchange falls from 100% at short range to 8% at long range, which is the inverse of the crystal's electronic permittivity, and is half way between at 0.4 Å.", "Only the nearest neighbours are listed, so longer bonds may be left out.", "A shallow level's depth isn't the hybrid's own, since the model takes its mass and permittivity from the study in r²SCAN.", "The remaining notes are on the crystal's structure and ground state.", "Without spin–orbit coupling, the gap in r²SCAN+rVV10 of a compound of Pb, Bi or Po can be far wider than the real one, as it is in PbTe and Bi₂Te₃.", "With spin–orbit coupling a gap in r²SCAN+rVV10 is usually too narrow, so it needn't be nearer the real one than the gap without."], "caution": "Some of these results are doubtful; see the notes after them.", "structure": {"cell": {"a": 4.756, "c": 15.643}, "sites": [["Ba", "1a", 0, 0, 0], ["Mg", "1b", 0, 0, 0.5], ["Mg", "2d", "1/3", "2/3", 0.2048], ["Mg", "2d", "1/3", "2/3", 0.67], ["Bi", "2d", "1/3", "2/3", 0.3962], ["Bi", "2d", "1/3", "2/3", 0.8581]], "relaxed_in": "r²SCAN+rVV10", "starting_structure": "a calculated one, made by putting other elements into a structure from the Materials Project or the Crystallography Open Database and relaxing it with the learned potential PET-OMat"}, "values": {"host_band_gap_eV": 0.56, "stable_charges": [1, 0], "transition_levels": [{"charges": "+1/0", "above_valence_band_eV": 0.56, "below_conduction_band_eV": 0.0, "kind": "shallow donor"}]}, "ground_state": {"method": "r²SCAN+rVV10", "program": "our DFT code", "energy_above_hull_meV_per_atom": 7, "magnetic_order": "none"}, "notes_on_the_results": {"notes": ["Charges from +1 to −1 were calculated, in a supercell of 60 atoms whose images lie 9.5 Å apart. There, at one mean-value k-point, away from Γ, VASP relaxed twelve defect structures with PBEsol, and then, with r²SCAN+rVV10, the best at each charge that the defect held. A relaxation stops, often at its first step in the second functional, once it is predicted to gain under 4 meV more in the first or 8 meV in the second, and that gain is counted. One that runs out of steps may have up to 50 meV left. The size correction (after Kumagai and Oba) uses a static permittivity of 23 to 24 by axis. Of three sites it is on the one that is lowest at a charge of +1, by 0.08 and 0.81 eV in PBEsol. Its other charges were started only there, and on another site its levels may differ.", "As the Fermi level rises through the gap, the defect's charge goes from +1 to 0. (+1/0) is shallow: no deeper state of its electron was found, and a hydrogen-like model with a calculated band mass of 0.3 free-electron masses binds it by under 0.01 eV. No negative state was found to be stable in the gap.", "Counting from the valence-band top, the study from r²SCAN+rVV10's energies, in HSE06's gap of 0.6 eV, has (+1/0) shallow, under 0.01 eV from the conduction-band bottom by a hydrogen-like model.", "At a charge of +1, it has 4 Bi at 2.83 to 2.87 Å and 3 Mg at 3.40 to 3.43 Å, where Mg had 4 Bi at 2.92 to 2.99 Å and 3 Mg at 3.37 Å.", "In DD-RSH-CAM some of the charge is in a band at a charge of 0, so that state is left out.", "At a charge of −1 the extra electrons spread widely from each of the search's usual starting structures that settled in PBEsol, whose conduction band lies too low. So four distorted starting structures were relaxed again at a k-point where that band lies 0.55 eV higher. The lowest structure that kept those electrons localised gave no such state back at the usual k-point, with its atoms held. A DX centre isn't ruled out.", "These further numbers aren't settled. A state at a charge of 0 isn't counted, since some of the charge is in a band. If it is counted, then by DD-RSH-CAM's own states, at +1 and 0, (+1/0) lies 0.42 eV inside the conduction band. The energy of so spread an electron depends on the cell. At its one k-point, the perfect crystal's lowest empty level lies 0.61 eV above the conduction-band bottom, and the electron gains up to 0.12 eV by exchange with itself."]}, "run_times": {"this_property": ["Our DFT code, r²SCAN DFPT permittivity and Born charges with their ground state (10 atoms, 144 k-points, 1,125-point k-mesh for the density and further k-points of its own for the field's response): 2.3 min on 16 vCPUs (AMD EPYC).", "Our DFT code, RPA@r²SCAN dielectric matrix at one q-point with its ground state (10 atoms, 4 k-points, 1,278 empty bands, 150 eV screening cutoff): 35 s on 16 vCPUs (Intel Xeon).", "Our DFT code, DD-RSH-CAM single point (10 atoms, 72 k-points): 86 s on 16 vCPUs (Intel Xeon).", "Our DFT code, DD-RSH-CAM's screened stand-in single point with band energies (10 atoms, 72 k-points, bands at 1 k-point): 81 s on 16 vCPUs (AMD EPYC).", "Our DFT code, r²SCAN single point, 2 runs (10 atoms): 6 s (36 k-points) and 8 s (144 k-points) on 4 vCPUs (AMD EPYC).", "Our DFT code, r²SCAN single point with band energies (10 atoms, 98 k-points, bands at 76 k-points): 11 s on 16 vCPUs (AMD EPYC).", "Our DFT code, r²SCAN single point with band energies, 3 runs (10 atoms, 98 k-points): from 8 s (bands at 5 k-points) to 12 s (bands at 26 k-points) on 4 vCPUs (AMD EPYC), summing to 31 s.", "Our DFT code, HSE06 single point with band energies (10 atoms, 72 k-points, bands at 1 k-point): 69 s on 16 vCPUs (AMD EPYC).", "Our DFT code, r²SCAN single point with band energies (10 atoms, 72 k-points, bands at 4 k-points): 5 s on 4 vCPUs (AMD EPYC).", "Our DFT code, r²SCAN DFPT Γ-point phonons, permittivity and Born charges with their ground state (10 atoms, 144 k-points, 1,125-point k-mesh for the density and further k-points of its own for the field's response): 2.6 min on 16 vCPUs (AMD EPYC).", "pydefect, finite-size charge corrections, 13 runs: 2 to 3 s each on 4 vCPUs, summing to 28 s.", "Its runs, timed or not, include those on the perfect crystal, and the semilocal search for the defect's structures."]}}